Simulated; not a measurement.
{"material": "Ba₀.₅Sr₀.₅TiO₃/La₀.₅Bi₀.₅GaO₃ on SrTiO₃(001)", "family": "junctions of perovskite oxides", "design": {"substrate": "SrTiO3", "face": "001", "first": "Ba0.5Sr0.5TiO3", "second": "La0.5Bi0.5GaO3"}, "junction": "Ba₀.₅Sr₀.₅TiO₃/La₀.₅Bi₀.₅GaO₃ on SrTiO₃(001)", "structure": "perovskite", "substrate": "SrTiO₃", "face": "(001)", "method": {"program": "dft", "version": "0.2.0 for most permittivities and relaxations of superlattices", "settings": "PAW at 520 eV. Each layer is relaxed in r²SCAN as a strained bulk crystal. Its band edges are those of a dielectric-dependent hybrid, which is PBE0 with its share of exact exchange set once to the inverse of the layer's electronic permittivity in r²SCAN. r²SCAN adds the shifts from a finer k-mesh and from spin–orbit coupling. The potentials at the atoms of an r²SCAN superlattice line up the two layers, whose middles are held while the interfaces relax, and the barriers are the mean of its two interfaces'."}, "check_against_measurements": {"summary": "The barrier for holes was compared with five measured junctions (Schafranek et al., 2011; Treske et al., 2015; Baniecki et al., 2017; Kim et al., 2019; Hoffmann et al., 2026), which are too few for a verdict. Two of the five are photoemission values that their authors think 0.3 and 0.4 eV too small, and two more junctions were left out since laboratories disagree. Its mean error was 0.58 eV in a value, more than the measured values' mean size of 0.34 eV, and 0.43 eV in a change between two junctions, which beats predicting no change (0.73 eV) only through one of the five. Two barriers calculated as 1.1 eV were measured as 0.16 and 0.30 eV, and one calculated as −0.54 eV as 0.15 eV. HSE06, which hadn't been chosen beforehand, did better on the same five, with 0.37 eV in a value and 0.16 eV in a change. The barrier for electrons did worse than predicting no change, with a mean error of 1.2 eV on six junctions, whose values were derived from valence offsets and gaps, or from tunnelling fits that their authors call underestimates (Kim et al., 2017 and 2019; Cho et al., 2021). Alloys and the gaps are unchecked.", "properties": {"barrier for holes": {"bar": "missed, with too few cases, an error in a change of 0.43 eV, against a bar of 0.35 and 0.73 for predicting no change, and an error in a value of 0.58 eV, against a bar of 0.17", "least_change_taken_as_resolved": "0.75 eV"}}, "failed": {"barrier for electrons": "an error in a change of 0.83 eV, against a bar of 0.13 and 0.27 for predicting no change"}}, "warnings": "An alloy is one small ordered cell, the interfaces are undoped, and the atoms don't vibrate. Whether a layer could be grown, or would relax its strain, separate or take another structure, is untested. Each bulk layer keeps a centre of inversion, so a ferroelectric is calculated unpolarised. The superlattice's free planes can polarise. In five junctions with a titanate, barring their moves in the plane changed the r²SCAN line-up by up to 0.05 eV. Relaxed in the DFT code's r²SCAN, eleven alloys' lattice constants lay from 0.1% below to 0.8% above the interpolated ones, so an alloy's strains can be out by that much. Two B cations in equal amounts are in rock-salt order, whose gap may be far from a random alloy's. The layers share an AO plane at one interface and a BO₂ plane at the other, and the barriers are the mean of the two. Those planes leave no charge even where the cations' valences differ, so any electron gas is left out.", "definitions": "The barrier for electrons is the second layer's conduction edge less the first's, and that for holes is the first's valence edge less the second's. Of the four methods, the last is the result, and the only one that the check against measurements speaks of. The substrate only sets the lattice in the plane. Strain is positive under tension, against a lattice that in an alloy is interpolated linearly between calculated ones.", "barriers_from_the_first_layer_into_the_second_eV": {"r²SCAN": {"electrons": 2.168, "holes": -0.501}, "HSE06": {"electrons": 2.007, "holes": -0.65}, "dielectric-dependent hybrid": {"electrons": 2.089, "holes": -0.528}, "that hybrid with spin–orbit coupling": {"electrons": 1.333, "holes": -0.523}}, "calculated_alignment": "staggered (type II)", "layers": [{"material": "Ba₀.₅Sr₀.₅TiO₃", "is_an_ordered_model_of_an_alloy": true, "strains_along_the_cell_vectors_in_the_plane_percent": [-1.11, -1.11], "principal_strains_in_the_plane_percent": [-1.11, -1.11], "strain_along_the_growth_percent": 0.75, "mean_bonds_A": {"Ti–O": 1.965}, "mean_B_O_B_angles_degrees": {"in the plane": 178.3, "across the plane": 180.0}, "electronic_permittivity_r2scan": 5.83, "share_of_exact_exchange": 0.172, "orbitals_of_the_edges_r2scan": {"valence": {"O 2p": 0.999}, "conduction": {"Ti 3d": 1.0}}, "gap_eV": {"r²SCAN": 2.208, "HSE06": 3.28, "dielectric-dependent hybrid": 3.312, "that hybrid with spin–orbit coupling": 3.3}, "structure_before_relaxing_A": {"symbols": ["O", "O", "O", "O", "O", "O", "O", "O", "O", "O", "O", "O", "Ti", "Ti", "Ti", "Ti", "Ba", "Sr", "Ba", "Sr"], "cell": [[5.524, 0.0, 0.0], [0.0, 5.524, 0.0], [0.0, 0.0, 7.953082]], "positions": [[1.2429, 1.5191, -0.198822], [4.0049, 1.2429, 0.198822], [1.5191, 4.2811, -0.198822], [4.2811, 4.0049, 0.198822], [0.276207, 0.0, 1.98827], [2.485793, 2.762, 1.98827], [1.2429, 1.5191, 4.175363], [4.0049, 1.2429, 3.777719], [1.5191, 4.2811, 4.175363], [4.2811, 4.0049, 3.777719], [-0.276207, 0.0, 5.964811], [3.038207, 2.762, 5.964811], [0.0, 0.0, 0.0], [2.762, 2.762, 0.0], [0.0, 0.0, 3.976541], [2.762, 2.762, 3.976541], [2.762, 0.0, 1.98827], [0.0, 2.762, 1.98827], [2.762, 0.0, 5.964811], [0.0, 2.762, 5.964811]]}, "structure_after_relaxing_A": {"symbols": ["O", "O", "O", "O", "O", "O", "O", "O", "O", "O", "O", "O", "Ti", "Ti", "Ti", "Ti", "Ba", "Sr", "Ba", "Sr"], "cell": [[5.524, 0.0, 0.0], [0.0, 5.524, 0.0], [0.0, 0.0, 7.959382]], "positions": [[1.359975, 1.402015, 7.959351], [4.16397, 1.401981, 8.1e-05], [1.36003, 4.122019, 7.959301], [4.164025, 4.121985, 3.1e-05], [-1e-05, -0.000132, 1.989845], [2.761975, 2.762056, 1.989845], [1.359975, 1.402015, 3.979722], [4.16397, 1.401981, 3.97961], [1.36003, 4.122019, 3.979772], [4.164025, 4.121985, 3.97966], [5.52401, 0.000132, 5.969536], [2.762025, 2.761944, 5.969536], [0.0, -0.0, 0.0], [2.762, 2.762, 0.0], [0.0, -0.0, 3.979691], [2.762, 2.762, 3.979691], [2.761997, -3e-05, 1.989845], [3.3e-05, 2.76202, 1.989845], [2.762003, 3e-05, 5.969536], [-3.3e-05, 2.76198, 5.969536]]}}, {"material": "La₀.₅Bi₀.₅GaO₃", "is_an_ordered_model_of_an_alloy": true, "strains_along_the_cell_vectors_in_the_plane_percent": [0.49, 0.49], "principal_strains_in_the_plane_percent": [0.49, 0.49], "strain_along_the_growth_percent": -0.27, "mean_bonds_A": {"Ga–O": 1.994}, "mean_B_O_B_angles_degrees": {"in the plane": 155.7, "across the plane": 154.7}, "electronic_permittivity_r2scan": 5.34, "share_of_exact_exchange": 0.187, "orbitals_of_the_edges_r2scan": {"valence": {"O 2p": 0.842, "La 4f": 0.006, "Bi 6s": 0.133}, "conduction": {"O 2s": 0.064, "O 2p": 0.126, "Ga 4p": 0.023, "La 5d": 0.084, "La 4f": 0.074, "Bi 6p": 0.623}}, "gap_eV": {"r²SCAN": 3.876, "HSE06": 4.637, "dielectric-dependent hybrid": 4.872, "that hybrid with spin–orbit coupling": 4.11}, "structure_before_relaxing_A": {"symbols": ["O", "O", "O", "O", "O", "O", "O", "O", "O", "O", "O", "O", "Ga", "Ga", "Ga", "Ga", "La", "Bi", "La", "Bi"], "cell": [[5.524, 0.0, 0.0], [0.0, 5.524, 0.0], [0.0, 0.0, 7.751179]], "positions": [[1.2429, 1.5191, -0.193778], [4.0049, 1.2429, 0.193778], [1.5191, 4.2811, -0.193778], [4.2811, 4.0049, 0.193778], [0.276202, 0.0, 1.937795], [2.485798, 2.762, 1.937795], [1.2429, 1.5191, 4.069367], [4.0049, 1.2429, 3.681812], [1.5191, 4.2811, 4.069367], [4.2811, 4.0049, 3.681812], [-0.276202, 0.0, 5.813384], [3.038202, 2.762, 5.813384], [0.0, 0.0, 0.0], [2.762, 2.762, 0.0], [0.0, 0.0, 3.87559], [2.762, 2.762, 3.87559], [2.762, 0.0, 1.937795], [0.0, 2.762, 1.937795], [2.762, 0.0, 5.813384], [0.0, 2.762, 5.813384]]}, "structure_after_relaxing_A": {"symbols": ["O", "O", "O", "O", "O", "O", "O", "O", "O", "O", "O", "O", "Ga", "Ga", "Ga", "Ga", "La", "Bi", "La", "Bi"], "cell": [[5.524, 0.0, 0.0], [0.0, 5.524, 0.0], [0.0, 0.0, 7.752802]], "positions": [[1.173041, 1.588427, 7.430064], [3.931192, 1.172558, 0.276139], [1.592808, 4.351442, 7.476663], [4.350959, 3.935573, 0.322739], [0.384519, 0.153914, 1.938201], [2.308434, 2.808097, 1.938201], [1.173041, 1.588427, 4.19914], [3.931192, 1.172558, 3.600262], [1.592808, 4.351442, 4.15254], [4.350959, 3.935573, 3.553663], [5.139481, -0.153914, 5.814602], [3.215566, 2.715903, 5.814602], [-0.0, -0.0, -0.0], [2.762, 2.762, -0.0], [-0.0, -0.0, 3.876401], [2.762, 2.762, 3.876401], [2.804099, -0.182263, 1.938201], [-0.015838, 2.518895, 1.938201], [2.719901, 0.182263, 5.814602], [0.015838, 3.005105, 5.814602]]}}], "superlattice": {"thicknesses_A": {"Ba₀.₅Sr₀.₅TiO₃": 21.9, "La₀.₅Bi₀.₅GaO₃": 25.2}, "atoms_held": [1, 3, 6, 8, 11, 14, 17, 20, 23, 26, 29, 31, 34, 36, 39, 42, 45, 48, 51, 53, 56, 59, 63, 66, 70, 73, 76, 79, 82, 85, 89, 92, 95, 98, 102, 105, 108, 111, 115, 118], "structure_before_relaxing_A": {"symbols": ["O", "O", "O", "O", "O", "O", "O", "O", "O", "O", "O", "O", "O", "O", "O", "O", "O", "O", "O", "O", "O", "O", "O", "O", "O", "O", "O", "O", "O", "O", "O", "O", "O", "Ti", "Ti", "Ti", "Ti", "Ti", "Ti", "Ti", "Ti", "Ti", "Ti", "Ti", "Ba", "Ba", "Ba", "Sr", "Sr", "Sr", "Ba", "Ba", "Sr", "Sr", "Sr", "O", "O", "O", "O", "O", "O", "O", "O", "O", "O", "O", "O", "O", "O", "O", "O", "O", "O", "O", "O", "O", "O", "O", "O", "O", "O", "O", "O", "O", "O", "O", "O", "O", "O", "O", "O", "O", "O", "O", "Ga", "Ga", "Ga", "Ga", "Ga", "Ga", "Ga", "Ga", "Ga", "Ga", "Ga", "Ga", "Ga", "La", "La", "La", "Bi", "Bi", "Bi", "La", "La", "La", "La", "Bi", "Bi", "Bi"], "cell": [[5.524, 0.0, 0.0], [0.0, 5.524, 0.0], [0.0, 0.0, 47.084907]], "positions": [[1.359975, 1.402015, 47.084876], [1.359975, 1.402015, 7.959351], [1.359975, 1.402015, 15.918733], [4.16397, 1.401981, 7.959463], [4.16397, 1.401981, 15.918845], [1.36003, 4.122019, 47.084826], [1.36003, 4.122019, 7.959301], [1.36003, 4.122019, 15.918683], [4.164025, 4.121985, 7.959413], [4.164025, 4.121985, 15.918795], [5.52399, 5.523868, 1.989845], [5.52399, 5.523868, 9.949227], [5.52399, 5.523868, 17.908609], [2.761975, 2.762056, 1.989845], [2.761975, 2.762056, 9.949227], [2.761975, 2.762056, 17.908609], [1.359975, 1.402015, 3.979722], [1.359975, 1.402015, 11.939104], [1.359975, 1.402015, 19.898486], [4.16397, 1.401981, 3.97961], [4.16397, 1.401981, 11.938992], [4.16397, 1.401981, 19.898374], [1.36003, 4.122019, 3.979772], [1.36003, 4.122019, 11.939154], [1.36003, 4.122019, 19.898536], [4.164025, 4.121985, 3.97966], [4.164025, 4.121985, 11.939042], [4.164025, 4.121985, 19.898424], [1e-05, 0.000132, 5.969536], [1e-05, 0.000132, 13.928918], [2.762025, 2.761944, 5.969536], [2.762025, 2.761944, 13.928918], [2.762025, 2.761944, 21.8883], [0.0, 0.0, 0.0], [0.0, 0.0, 7.959382], [0.0, 0.0, 15.918764], [2.762, 2.762, 7.959382], [2.762, 2.762, 15.918764], [0.0, 0.0, 3.979691], [0.0, 0.0, 11.939073], [0.0, 0.0, 19.898455], [2.762, 2.762, 3.979691], [2.762, 2.762, 11.939073], [2.762, 2.762, 19.898455], [2.761997, 5.52397, 1.989845], [2.761997, 5.52397, 9.949227], [2.761997, 5.52397, 17.908609], [3.3e-05, 2.76202, 1.989845], [3.3e-05, 2.76202, 9.949227], [3.3e-05, 2.76202, 17.908609], [2.762003, 3e-05, 5.969536], [2.762003, 3e-05, 13.928918], [5.523967, 2.76198, 5.969536], [5.523967, 2.76198, 13.928918], [5.523967, 2.76198, 21.8883], [1.173041, 1.588427, 23.503763], [1.173041, 1.588427, 31.256565], [1.173041, 1.588427, 39.009367], [3.931192, 1.172558, 24.10264], [3.931192, 1.172558, 31.855442], [3.931192, 1.172558, 39.608244], [3.931192, 1.172558, 0.276139], [1.592808, 4.351442, 23.550362], [1.592808, 4.351442, 31.303164], [1.592808, 4.351442, 39.055966], [4.350959, 3.935573, 24.14924], [4.350959, 3.935573, 31.902042], [4.350959, 3.935573, 39.654844], [4.350959, 3.935573, 0.322739], [0.384519, 0.153914, 25.764702], [0.384519, 0.153914, 33.517504], [0.384519, 0.153914, 41.270306], [2.308434, 2.808097, 25.764702], [2.308434, 2.808097, 33.517504], [2.308434, 2.808097, 41.270306], [1.173041, 1.588427, 28.025641], [1.173041, 1.588427, 35.778443], [1.173041, 1.588427, 43.531245], [3.931192, 1.172558, 27.426763], [3.931192, 1.172558, 35.179565], [3.931192, 1.172558, 42.932367], [1.592808, 4.351442, 27.979041], [1.592808, 4.351442, 35.731843], [1.592808, 4.351442, 43.484645], [4.350959, 3.935573, 27.380164], [4.350959, 3.935573, 35.132966], [4.350959, 3.935573, 42.885768], [5.139481, 5.370086, 21.888301], [5.139481, 5.370086, 29.641103], [5.139481, 5.370086, 37.393905], [5.139481, 5.370086, 45.146707], [3.215566, 2.715903, 29.641103], [3.215566, 2.715903, 37.393905], [3.215566, 2.715903, 45.146707], [0.0, 0.0, 23.826501], [0.0, 0.0, 31.579303], [0.0, 0.0, 39.332105], [2.762, 2.762, 23.826501], [2.762, 2.762, 31.579303], [2.762, 2.762, 39.332105], [2.762, 2.762, -0.0], [0.0, 0.0, 27.702902], [0.0, 0.0, 35.455704], [0.0, 0.0, 43.208506], [2.762, 2.762, 27.702902], [2.762, 2.762, 35.455704], [2.762, 2.762, 43.208506], [2.804099, 5.341737, 25.764702], [2.804099, 5.341737, 33.517504], [2.804099, 5.341737, 41.270306], [5.508162, 2.518895, 25.764702], [5.508162, 2.518895, 33.517504], [5.508162, 2.518895, 41.270306], [2.719901, 0.182263, 21.888301], [2.719901, 0.182263, 29.641103], [2.719901, 0.182263, 37.393905], [2.719901, 0.182263, 45.146707], [0.015838, 3.005105, 29.641103], [0.015838, 3.005105, 37.393905], [0.015838, 3.005105, 45.146707]]}, "structure_after_relaxing_A": {"symbols": ["O", "O", "O", "O", "O", "O", "O", "O", "O", "O", "O", "O", "O", "O", "O", "O", "O", "O", "O", "O", "O", "O", "O", "O", "O", "O", "O", "O", "O", "O", "O", "O", "O", "Ti", "Ti", "Ti", "Ti", "Ti", "Ti", "Ti", "Ti", "Ti", "Ti", "Ti", "Ba", "Ba", "Ba", "Sr", "Sr", "Sr", "Ba", "Ba", "Sr", "Sr", "Sr", "O", "O", "O", "O", "O", "O", "O", "O", "O", "O", "O", "O", "O", "O", "O", "O", "O", "O", "O", "O", "O", "O", "O", "O", "O", "O", "O", "O", "O", "O", "O", "O", "O", "O", "O", "O", "O", "O", "O", "Ga", "Ga", "Ga", "Ga", "Ga", "Ga", "Ga", "Ga", "Ga", "Ga", "Ga", "Ga", "Ga", "La", "La", "La", "Bi", "Bi", "Bi", "La", "La", "La", "La", "Bi", "Bi", "Bi"], "cell": [[5.524, 0.0, 0.0], [0.0, 5.524, 0.0], [0.0, 0.0, 47.084907]], "positions": [[1.359595, 1.404028, 46.911564], [1.359975, 1.402015, 7.959351], [1.343825, 1.408186, 15.905274], [4.16397, 1.401981, 7.959463], [4.153613, 1.399335, 15.94185], [1.475478, 4.229789, 46.892462], [1.36003, 4.122019, 7.959301], [1.357828, 4.127664, 15.898382], [4.164025, 4.121985, 7.959413], [4.161017, 4.115519, 15.939726], [5.596127, 5.539036, 1.98238], [5.52399, 5.523868, 9.949227], [5.573791, 5.505266, 17.912603], [2.660202, 2.757688, 2.022193], [2.761975, 2.762056, 9.949227], [2.690344, 2.764152, 17.912796], [1.352424, 1.388602, 4.021589], [1.359975, 1.402015, 11.939104], [1.49128, 1.269422, 20.045479], [4.163299, 1.404223, 3.957705], [4.16397, 1.401981, 11.938992], [4.258533, 1.461306, 19.808533], [1.337545, 4.11994, 4.014828], [1.36003, 4.122019, 11.939154], [1.338077, 4.063156, 20.010676], [4.152658, 4.129005, 3.951082], [4.164025, 4.121985, 11.939042], [4.081151, 4.206702, 19.875515], [-0.016904, -0.000607, 5.972014], [1e-05, 0.000132, 13.928918], [2.774228, 2.763805, 5.980751], [2.762025, 2.761944, 13.928918], [2.942113, 2.6996, 21.830648], [-0.011827, 0.061564, 0.068612], [0.0, 0.0, 7.959382], [0.01129, 0.012065, 15.918764], [2.762, 2.762, 7.959382], [2.759538, 2.773518, 15.92238], [0.015633, 0.009396, 4.016555], [0.0, 0.0, 11.939073], [-0.017315, 0.051875, 19.917567], [2.760233, 2.76638, 3.948825], [2.762, 2.762, 11.939073], [2.768815, 2.810026, 19.926871], [2.769929, 5.518789, 1.99033], [2.761997, 5.52397, 9.949227], [2.764818, 5.540155, 17.904337], [-0.007554, 2.780333, 2.008343], [3.3e-05, 2.76202, 9.949227], [-0.007257, 2.792518, 17.877732], [2.763215, 0.00042, 5.972623], [2.762003, 3e-05, 13.928918], [5.521458, 2.764632, 5.975569], [5.523967, 2.76198, 13.928918], [5.530009, 2.810297, 21.913629], [1.197228, 1.552573, 23.681379], [1.173041, 1.588427, 31.256565], [1.162882, 1.598228, 39.027331], [3.925, 1.144816, 23.947375], [3.931192, 1.172558, 31.855442], [3.916426, 1.163176, 39.590069], [4.122171, 1.310486, 0.057179], [1.610222, 4.353813, 23.587097], [1.592808, 4.351442, 31.303164], [1.590607, 4.352422, 39.061653], [4.299804, 3.971928, 24.017284], [4.350959, 3.935573, 31.902042], [4.34445, 3.941552, 39.655284], [4.282261, 4.041752, 0.08472], [0.324736, 0.151783, 25.771339], [0.384519, 0.153914, 33.517504], [0.359771, 0.15764, 41.256661], [2.367937, 2.798708, 25.7703], [2.308434, 2.808097, 33.517504], [2.332581, 2.800359, 41.265232], [1.126882, 1.626395, 27.94341], [1.173041, 1.588427, 35.778443], [1.137277, 1.614421, 43.461002], [3.887996, 1.132343, 27.459178], [3.931192, 1.172558, 35.179565], [3.893335, 1.117248, 42.991818], [1.605767, 4.367683, 27.953999], [1.592808, 4.351442, 35.731843], [1.65175, 4.400521, 43.419924], [4.363232, 3.922742, 27.417242], [4.350959, 3.935573, 35.132966], [4.419922, 3.871568, 42.981602], [5.319345, 5.516651, 21.830971], [5.151813, 5.370988, 29.646408], [5.139481, 5.370086, 37.393905], [5.239607, 5.351247, 45.118457], [3.205426, 2.71067, 29.642641], [3.215566, 2.715903, 37.393905], [3.128215, 2.755573, 45.119228], [0.02555, -0.048639, 23.806823], [0.0, 0.0, 31.579303], [-0.009731, -0.003413, 39.32144], [2.771791, 2.737377, 23.81392], [2.762, 2.762, 31.579303], [2.779127, 2.764275, 39.323713], [2.764259, 2.792871, 0.027347], [-0.019199, -0.018957, 27.709137], [0.0, 0.0, 35.455704], [0.025642, 0.009804, 43.189847], [2.801865, 2.768367, 27.706487], [2.762, 2.762, 35.455704], [2.727978, 2.741308, 43.203946], [2.84328, 5.334382, 25.730844], [2.804099, 5.341737, 33.517504], [2.814649, 5.338741, 41.273255], [5.663985, 2.439728, 25.74919], [5.508162, 2.518895, 33.517504], [5.567617, 2.499142, 41.275031], [2.784139, 0.058438, 21.928228], [2.717255, 0.179295, 29.631702], [2.719901, 0.182263, 37.393905], [2.721093, 0.13389, 45.167333], [0.005336, 3.01236, 29.621764], [0.015838, 3.005105, 37.393905], [-0.151067, 3.065834, 45.130829]]}}, "run_times": ["r²SCAN relaxation of a strained layer in the DFT code, 4 runs (20 atoms): 21 to 63 s each on 16 vCPUs (AMD EPYC, Intel Xeon).", "r²SCAN bands and permittivity of a strained layer in the DFT code, 2 runs (20 atoms): 105 to 145 s each on 16 vCPUs (AMD EPYC, Intel Xeon).", "r²SCAN, HSE06, dielectric-dependent hybrid and spin–orbit levels of a strained layer in the DFT code, 2 runs (20 atoms): 88 to 174 s each on 16 vCPUs (AMD EPYC).", "r²SCAN relaxation of the superlattice (120 atoms): 286 s on 16 vCPUs (AMD EPYC)."]}